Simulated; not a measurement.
{"formula": "HfSn(BO3)2", "space_group": "R-3", "property": "relaxed structure and formation energy", "method": {"name": "r²SCAN", "program": "dft", "known_error": "On oxides and halides in our tests, it missed measured formation enthalpies by 0.07 eV per atom and volumes by 1% on average. Its competing phases and elements may have used any of our builds. Put on one zero, their energies agreed within 0.13 meV per atom in nine of ten, but about one magnetic run in fifty ended in another state."}, "notes": ["A learned potential took the relaxation's first steps, and DFT finished it. No distortion of lower symmetry was looked for, except any that an order of spins or orbitals brings, so the crystal may be unstable against one.", "The values with spin–orbit coupling rest on a further run, with no atom moved. All the others leave it out.", "The hull is built from a list of measured and predicted phases of these elements, in the same method. Most of those were relaxed by a learned potential and then loosely by DFT, which in a few left the potential's cell as it was.", "In our tests the cohesive energies of 22 transition metals missed by 0.4 eV per atom on average, and a compound carries its elements' errors in proportion.", "Our list of phases has no other structure of this formula, so none was compared.", "The gap in r²SCAN is typically 20 to 30% too narrow, by our tests."], "structure": {"cell": {"a": 5.029, "c": 16.495}, "sites": [["Hf", "3a", 0, 0, 0], ["Sn", "3b", 0, 0, 0.5], ["B", "6c", 0, 0, 0.2599], ["O", "18f", 0.0368, 0.4246, 0.4076]], "relaxed_in": "r²SCAN", "before_relaxation": {"source": "a guess, made by putting other elements into a structure that a learned potential had relaxed, and scaling its cell", "space_group": "R-3", "cell": {"a": 5.07, "c": 16.745}, "sites": [["Hf", "3a", 0, 0, 0], ["Sn", "3b", 0, 0, 0.5], ["B", "6c", 0, 0, 0.26], ["O", "18f", 0.0381, 0.4239, 0.4075]]}}, "values": {"formation_energy_eV_per_atom": -2.646, "energy_above_hull_meV_per_atom": 68, "cohesive_energy_eV_per_atom": 6.55, "band_gap_eV": 4.06, "gap_is_direct": false, "least_direct_gap_eV": 4.13, "density_g_per_cm3": 5.72, "volume_Å3_per_atom": 12.04, "magnetic_order": "none", "formation_energy_with_spin_orbit_eV_per_atom": -2.641, "band_gap_with_spin_orbit_eV": 3.97, "least_direct_gap_with_spin_orbit_eV": 4.04, "dimensions_of_bonding": 3, "is_polar": false, "nearest_neighbours_Å": {"B–O": 1.37, "Hf–O": 2.08, "Sn–O": 2.55}, "neighbours": {"Hf": "6 O at 2.08 Å [HfO₆ octahedron]", "Sn": "6 O at 2.55 Å [SnO₆ octahedron]", "B": "3 O at 1.37 Å", "O": "1 B at 1.37 Å, 1 Hf at 2.08 Å (B–O–Hf 130°) and 1 Sn at 2.55 Å"}, "shortest_distances_of_other_pairs_Å": {"Hf–Sn": 4.0}, "lowest_mixture_of_other_formulas": [{"formula": "Sn3B4O9", "space_group": "P2_1/c", "share_of_atoms": 0.533, "formation_energy_eV_per_atom": -2.142, "structure_is_from": "OQMD"}, {"formula": "HfB2O5", "space_group": "P2_1/c", "share_of_atoms": 0.267, "formation_energy_eV_per_atom": -3.04, "structure_is_from": "the Materials Project"}, {"formula": "HfO2", "space_group": "P2_1/c", "share_of_atoms": 0.2, "formation_energy_eV_per_atom": -3.802, "structure_is_from": "the Materials Project"}], "energy_above_that_mixture_meV_per_atom": 68}, "notes_on_the_results": {"notes": ["Through its 6 O, Hf shares corners with 6 Sn and 6 B. Through its 6 O, Sn shares corners with 6 Hf and 6 B. Through its 3 O, B shares corners with 3 Hf and 3 Sn.", "The formation energy is relative to hcp Hf, grey Sn, α-rhombohedral B and O₂ molecules.", "No moments survive from a start with parallel spins.", "The band gap is indirect, from a point near k = (0.27, 0.13, 0.65) to the zone-boundary point k = (0.5, 0, 0.5). At their nearest, the two edges' k-points lie 0.29 Å⁻¹ apart. The least direct gap lies at a point near k = (0.42, 0.06, 0.57). Here k is in the reciprocal axes of the conventional cell."]}, "run_times": {"relaxation_and_ground_state": ["The learned potential PET-MAD, first guess at the structure, which DFT may not use (10 atoms): 11 s on 4 vCPUs (AMD EPYC).", "r²SCAN single point, 2 runs (10 atoms): 6 s (4×4×4 k-mesh) and 7 s (81 k-points, spin-polarised) on 4 vCPUs (AMD EPYC).", "r²SCAN relaxation (10 atoms, 81 k-points, 7 steps): 12 s on 4 vCPUs (AMD EPYC).", "r²SCAN relaxation (10 atoms, 400 k-points, 2 steps): 6 s on 16 vCPUs (AMD EPYC).", "r²SCAN single point with band energies, 2 runs (10 atoms, 81 k-points): 9 s (bands at 53 k-points) and 11 s (bands at 91 k-points) on 4 vCPUs (AMD EPYC).", "r²SCAN+SOC single point with band energies (10 atoms, 4×4×4 k-mesh, bands at 11 k-points): 12 s on 4 vCPUs (AMD EPYC).", "Together these used 6.1 vCPU-minutes."]}}